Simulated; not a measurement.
{"formula": "V4Rh5In", "space_group": "P4/mmm", "property": "electric field gradients and quadrupole couplings", "method": {"name": "r²SCAN", "program": "dft", "known_error": "In our tests on 74 crystals, none a known magnet or with a U, 83 quadrupole couplings lay typically 10% from the measured ones, but small ones can be far off, and in four salts with nearly degenerate d orbitals Fe's Mössbauer splittings were mostly 1.6 to 3 times too large."}, "notes": ["The gradients are for atoms at rest. Vzz is the tensor's principal value of largest size. A coupling is the size of eQVzz/h, for the isotope's tabulated quadrupole moment Q (Stone, IAEA, INDC(NDS)-0833, 2021). A site's number counts its element's sites in the structure's order.", "Spin–orbit coupling is left out, which can move the gradients at and beside In. In our tests it moved some heavy elements' by next to nothing, and Bi's in Bi₂Se₃ by over half.", "The gradients are those of the magnetic state, whose order, uneven filling of the orbitals or slight distortion can give a site a gradient or an asymmetry that the structure's symmetry forbids. Where it makes a site's atoms differ, the largest is given. An NQR line leaves out the hyperfine field of that order, which would split it.", "The remaining notes are on the crystal's structure and ground state.", "r²SCAN can give a metal moments that are too large, or that the real one lacks, and can choose the wrong order."], "caution": "The crystal's structure or ground state is in some doubt; see the notes after the results.", "values": {"sites": {"V1": {"Vzz_1e21_V_per_m2": 0.71, "asymmetry": 0.0, "isotope": "51V", "quadrupole_coupling_size_MHz": 0.887, "highest_NQR_line_MHz": 0.19}, "V2": {"Vzz_1e21_V_per_m2": 0.82, "asymmetry": 0.0, "isotope": "51V", "quadrupole_coupling_size_MHz": 1.03, "highest_NQR_line_MHz": 0.222}, "Rh1": {"Vzz_1e21_V_per_m2": 1.1, "asymmetry": 0.0}, "Rh2": {"Vzz_1e21_V_per_m2": 1.69, "asymmetry": 0.0}, "Rh3": {"Vzz_1e21_V_per_m2": 4.08, "asymmetry": 0.0}, "In": {"Vzz_1e21_V_per_m2": -4.86, "asymmetry": 0.0, "Vzz_axis": "along c", "isotope": "115In", "quadrupole_coupling_size_MHz": 90.8, "highest_NQR_line_MHz": 15.1}}}, "structure": {"cell": {"a": 2.815, "c": 17.939}, "sites": [["V", "2g", 0, 0, 0.0983], ["V", "2g", 0, 0, 0.2947], ["Rh", "1c", 0.5, 0.5, 0], ["Rh", "2h", 0.5, 0.5, 0.1948], ["Rh", "2h", 0.5, 0.5, 0.3859], ["In", "1b", 0, 0, 0.5]], "relaxed_in": "r²SCAN", "starting_structure": "a calculated one from the Alexandria database"}, "ground_state": {"method": "r²SCAN", "program": "dft", "energy_above_hull_meV_per_atom": 49, "magnetic_order": "antiferromagnetic", "kind_of_order_is_decided_in_this_method": false}, "notes_on_the_results": {"notes": ["By Löwdin's projections, In's p orbital along the axis of Vzz holds 0.88 electrons, and the two across it 0.72 each on average. These counts move charge from anions to cations, so they compare only between sites with like neighbours, and to about 0.03 electron. In our tests an imbalance of under 0.2 electron followed the gradient poorly.", "At V1, V2, Rh1, Rh2 and Rh3, a coarser mesh of k-points may change the gradient by up to a quarter, or by 0.04 × 10²¹ V/m² where it is small.", "The remaining notes are on the crystal's structure and ground state.", "The magnetic order is undecided, since the lowest states are too close to rank with confidence."]}, "run_times": {"this_property": ["r²SCAN single point with electric field gradients, 2 runs (10 atoms, spin-polarised): 1.8 min (1,296 k-points) and 3.6 min (2,700 k-points) on 16 vCPUs (AMD EPYC).", "r²SCAN single point (10 atoms, 1,024 k-points, spin-polarised): 47 s on 16 vCPUs (AMD EPYC).", "Together these used 98 vCPU-minutes."]}}